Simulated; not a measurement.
{"formula": "CaLa5Sn3", "space_group": "P6_3/mcm", "property": "Bader charges", "method": {"name": "r²SCAN, with Bader's analysis of the density", "program": "our DFT code", "known_error": "In our tests on over 100 crystals, our DFT code's and VASP's mean charges of an element differed by 0.01 e in the median, and by about 0.3 e at most, in perchlorates, where our DFT code's match a calculation with all the electrons."}, "notes": ["Sites are numbered by element in the order of the structure's list, and are given only where an element's atoms differ by 0.05 e or more.", "A Bader charge is not an oxidation state: in a salt it's usually smaller, and in an alloy it also counts how the atoms share the space.", "Our own script averages the atoms' charges, and gives any maximum of the density on a bond between two like atoms of a non-metal or metalloid to those atoms.", "Electrons between the atoms, as in an electride, count as an atom's unless the density has a maximum there.", "The values leave out spin–orbit coupling.", "The remaining notes are on the crystal's structure and ground state.", "r²SCAN can give a metal moments that are too large, or that the real one lacks, and can choose the wrong order."], "values": {"mean_charges_e": {"Ca": 1.19, "La": 0.96, "Sn": -1.99}, "charges_of_unlike_sites_e": {"La1": 0.77, "La2": 1.08}, "mean_basin_volumes_Å3": {"Ca": 17.9, "La": 27.8, "Sn": 44.5}}, "structure": {"cell": {"a": 9.821, "c": 6.953}, "sites": [["Ca", "2b", 0, 0, 0], ["La", "4d", "1/3", "2/3", 0], ["La", "6g", 0.3331, 0, 0.25], ["Sn", "6g", 0.6679, 0, 0.25]], "relaxed_in": "r²SCAN", "starting_structure": "a calculated one from the Alexandria database"}, "ground_state": {"method": "r²SCAN", "program": "our DFT code", "energy_above_hull_meV_per_atom": 16, "magnetic_order": "ferromagnetic"}, "run_times": {"this_property": ["Our DFT code, r²SCAN single point with Bader charges (18 atoms, 252 k-points, spin-polarised): 76 s on 16 vCPUs (AMD EPYC)."]}}